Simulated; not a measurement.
{"series": "Scattering at NiSi(010), with one point defect in a cell", "what_changes": "the defect", "about": "These values are gathered from the members' own records, and the series may have further members that aren't given here. A pair of members is compared in the methods that have both. The methods disagree on it if two put it in opposite orders, each by more than any stated margin, and it's otherwise too close to tell if one is within that margin. Signs are counted likewise. A percentage is null where the mean size is within the margin. Agreement between methods doesn't show that they're right.", "quantities": [{"quantity": "drift_lost", "methods_and_checks": ["Plane-wave PAW DFT in the DFT code gave the probabilities with which the face reflects each Bloch state at the Fermi level of a half-infinite crystal into each other one. Boltzmann's equation then gave what that costs a current along the face, with the crystal's own band velocities and one mean free path for all states. Nothing is fitted. Structures were relaxed in r²SCAN (with rVV10 under a sheet), in cells about 1 nm wide, but for steps and ordered layers. A learned potential first relaxed any defects and roughness, and annealed or melted any cover that was laid at random, which may have ordered. All methods share those structures. Faces and their endings were chosen by their geometry, and not by their energies. drift_lost is 0 for a face that keeps every electron's velocity along it, and 1 for a diffuse one, and it passes 1 where electrons are turned back. One minus it is the specularity that gives a thick film the same resistivity under Fuchs' boundary condition on this crystal's own Fermi surface. That isn't the one that the free-electron formula would fit, nor the share that keeps its wavevector. The added resistivity times the thickness is for one such face on a film that is much thicker than the mean free path, and doesn't depend on that path. Both are means over the current's directions in the face, unless one is named. A point defect's cross-section is the rise in drift_lost over the flat bare face's, times the area for each defect. The atoms are frozen. Left out are roughness on scales beyond the cell, any conduction by surface states or by a covering layer itself, collisions while an electron lingers at the face, and a thin film's own quantised bands. This method missed its lab check. The main method differed from 14 measured rises in resistivity of thin single-crystal films, of 6 elemental metals, by a factor of 1.8 on average (all too low), with a guessed roughness or cover and the other face diffuse. In the one magnet it was over fourfold too low. It differed from 12 measured effects of covering or roughening a face by a factor of 2.0 on average, and on differences between one metal's covers did hardly better than predicting none. Nearly all of those measurements are from one laboratory. No compound has a firm check. Earlier calculations of scattering at faces missed too. For adsorbates in eight small cells, a cutoff of 570 eV, a thicker slab and a denser self-consistent mesh each moved drift_lost by at most 1.5%, four times the summed k-points by at most 3% (but one bare face's by 7%), and a deeper and finer relaxation by at most 6%. Cells 1.5 times as wide moved it by at most 3% for four rough faces and by +13% for an oxidised one, and raised four lone adsorbates' cross-sections by 0 to 23%. A smearing of 0.2 eV can itself change a face's reflections. Quantum wave packets, in tight-binding models fitted to DFT, were run on wide unrelaxed films 4 to 10 nm thick, with a lifetime of 15 fs. Their rise over the bulk's resistivity was the following multiple of this model's for the same finite film: 1.07 to 1.4 for rough Cu(111) and Cu(100), 1.4 to 1.6 for rough Rh(111), 1.6 to 2.4 for rough Mo(100), 0.8 to 0.9 for flat Cu(111), 1.2 to 1.3 for flat Rh(111), and 1.6 to 1.9 for flat Mo(100). On flat Cu(100) they gave a rise of 2 to 4%, where this model gives under 0.5%."], "members": [{"member": "flat and bare", "note": "Its own record has a doubt.", "r²SCAN": 0.393, "PBEsol": 0.394, "LAK": 0.4}, {"member": "one adsorbed Al in the cell", "note": "It has one in each 114 Å².", "r²SCAN": 0.738, "PBEsol": 0.731, "LAK": 0.746}, {"member": "one adsorbed C in the cell", "note": "It has one in each 114 Å².", "r²SCAN": 0.795, "PBEsol": 0.789, "LAK": 0.794}, {"member": "one adsorbed Cl in the cell", "note": "It has one in each 114 Å².", "r²SCAN": 0.582, "PBEsol": 0.572, "LAK": 0.584}, {"member": "one adsorbed Co in the cell"}, {"member": "one adsorbed F in the cell", "note": "It has one in each 114 Å².", "r²SCAN": 0.566, "PBEsol": 0.56, "LAK": 0.567}, {"member": "one adsorbed H in the cell", "note": "It has one in each 114 Å².", "r²SCAN": 0.624, "PBEsol": 0.615, "LAK": 0.624}, {"member": "one adsorbed N in the cell", "note": "It has one in each 114 Å².", "r²SCAN": 0.737, "PBEsol": 0.731, "LAK": 0.738}, {"member": "one adsorbed Ni in the cell", "note": "It has one in each 114 Å².", "r²SCAN": 0.598, "PBEsol": 0.582, "LAK": 0.607}, {"member": "one adsorbed O in the cell", "note": "It has one in each 114 Å².", "r²SCAN": 0.716, "PBEsol": 0.705, "LAK": 0.717}, {"member": "one adsorbed Ru in the cell", "note": "It has one in each 114 Å².", "r²SCAN": 0.73, "PBEsol": 0.718, "LAK": 0.729}, {"member": "one adsorbed S in the cell", "note": "It has one in each 114 Å².", "r²SCAN": 0.652, "PBEsol": 0.643, "LAK": 0.653}, {"member": "one adsorbed Si in the cell", "note": "It has one in each 114 Å².", "r²SCAN": 0.831, "PBEsol": 0.827, "LAK": 0.831}, {"member": "one adsorbed Ta in the cell", "note": "It has one in each 114 Å².", "r²SCAN": 0.914, "PBEsol": 0.904, "LAK": 0.917}, {"member": "one adsorbed Ti in the cell", "note": "It has one in each 114 Å².", "r²SCAN": 0.773, "PBEsol": 0.766, "LAK": 0.775}, {"member": "one of its outermost Ni atoms missing from the cell", "note": "It has one in each 114 Å².", "r²SCAN": 0.589, "PBEsol": 0.571, "LAK": 0.601}, {"member": "one of its outermost Si atoms missing from the cell", "note": "It has one in each 114 Å².", "r²SCAN": 0.694, "PBEsol": 0.691, "LAK": 0.679}]}]}